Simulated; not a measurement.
{"formula": "NbFeIrGa", "space_group": "F-43m", "property": "orbital make-up of the electronic states", "method": {"name": "r²SCAN, with Löwdin's projections of the states", "program": "our DFT code", "known_error": "In our tests on 61 crystals, our DFT code and VASP agreed within 0.05 eV on a centre and 1 point on a share nine times in ten, but another choice of orbitals often changes a share by 10 to 60% of itself, and typically moves a centre by 0.1 eV, or by 0.3 for an early metal's d and 0.7 for a metal's p."}, "notes": ["Our DFT code projects the states on free atoms' orbitals, made orthogonal by Löwdin's method, and our own script averages over energy, so counts and shares are approximate.", "A shell's centre is the mean energy of the middle 80% of its filled states, over all its element's atoms, and its marks are the means around their 10% and 90% points. Its count includes its share of the bonds, so a formally empty shell has one too.", "Energies are from the Fermi level, and states are counted down to −12 eV, or −17 for Nb 4d, Ga 4s and Ga 4p. A shell may have gaps between its marks, so its centre is a mean and needn't be a level. Weight in a distant band can pull a mark far out, and the centre too.", "Densities of states are of both spins, and are converged to about 5%, except beside narrow peaks and in dips. Those at the Fermi level are averaged over about 0.1 eV, so beside a steep edge they take in its tail.", "The rest of the states lies in shells that aren't named, such as most elements' outer s, or in no orbital, as between the atoms. Most metals' empty p shells aren't projected on, so their neighbours' counts and shares take in part of that weight.", "These states are calculated without spin–orbit coupling, which would split Ir 5d.", "The remaining notes are on the crystal's structure and ground state.", "r²SCAN puts the magnetic metals Cr, Fe and Co too low in energy beside many of their compounds, so one that has been made can seem unstable, most of all where that element is among its competing phases.", "r²SCAN can give a metal moments that are too large, or that the real one lacks, and can choose the wrong order."], "caution": "The crystal's structure or ground state is in some doubt; see the notes after the results.", "structure": {"cell": {"a": 6.139}, "sites": [["Nb", "4a", 0, 0, 0], ["Fe", "4c", 0.25, 0.25, 0.25], ["Ir", "4d", 0.75, 0.75, 0.75], ["Ga", "4b", 0.5, 0.5, 0.5]], "relaxed_in": "r²SCAN", "starting_structure": "a calculated one from the Open Quantum Materials Database"}, "values": {"filled_shells": {"Nb 4d": {"electrons_per_atom": 4.2, "centre_eV": -3.33, "lower_mark_eV": -6.2, "upper_mark_eV": -1.0}, "Fe 3d": {"electrons_per_atom": 6.8, "centre_eV": -2.06, "lower_mark_eV": -4.2, "upper_mark_eV": -0.5}, "Ir 5d": {"electrons_per_atom": 7.9, "centre_eV": -3.68, "lower_mark_eV": -5.5, "upper_mark_eV": -1.5}, "Ga 4s": {"electrons_per_atom": 1.1, "centre_eV": -7.95, "lower_mark_eV": -9.5, "upper_mark_eV": -3.0}, "Ga 4p": {"electrons_per_atom": 2.5, "centre_eV": -4.04, "lower_mark_eV": -6.4, "upper_mark_eV": -1.2}}, "states_at_the_fermi_level_per_eV_per_atom": 0.32, "mean_states_per_eV_per_atom_in_ranges_from_the_fermi_level": {"−1.5 to 0 eV": 0.76, "−0.3 to 0 eV": 0.6, "0 to 0.3 eV": 0.28, "0 to 1.5 eV": 0.49}, "shares_at_the_fermi_level_percent": {"Fe 3d": 43, "Nb 4d": 20, "Ir 5d": 20, "Ga 4p": 10, "Ga 4s": 1, "the rest": 6}, "states_at_the_fermi_level_per_eV_per_atom_of_its_element": {"Nb 4d": 0.26, "Fe 3d": 0.55, "Ir 5d": 0.25, "Ga 4s": 0.013, "Ga 4p": 0.13}}, "ground_state": {"method": "r²SCAN", "program": "our DFT code", "energy_above_hull_meV_per_atom": 72, "magnetic_order": "antiferromagnetic"}, "notes_on_the_results": {"notes": ["Within 1.5 eV of the Fermi level the density of states, per eV and atom and averaged over about 0.1 eV, is highest (1.01) at −0.95 eV. Within 1.5 eV of the Fermi level it is lowest (0.27) at +0.15 eV.", "The remaining notes are on the crystal's structure and ground state.", "In its magnetic order, a distortion strains the crystal by up to 1.9%, which is averaged out in the structure that is given."]}, "run_times": {"this_property": ["Our DFT code, r²SCAN single point with density of states (8 atoms, 384 k-points, 2,475-point k-mesh for the density of states, spin-polarised): 30 s on 16 vCPUs (AMD EPYC)."]}}